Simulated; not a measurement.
{"formula": "BaSe2O5", "space_group": "P2_1/c", "property": "phonon spectrum", "method": {"name": "harmonic phonons by finite displacements in r²SCAN", "program": "The DFT code for the forces and phonopy 4.13 for the interpolation, with our own scripts for the force constants and sums", "known_error": "In our tests of r²SCAN on insulators without moments, the highest optical frequency at Γ, without any longitudinal shift, was typically 1.3% from the measured one (91 crystals) and the entropy at 298 K 1.2% (62), with nine in ten within about 6 and 4%, but one soft polar mode was 30% too low."}, "notes": ["The force constants are from frozen waves at 12 distinct wavevectors, on a superlattice that is at least 18 Å across.", "The LO–TO splitting is from Born charges and ε∞ found by perturbation theory with r²SCAN.", "The sums over the modes are given whether or not the crystal survives to each temperature, and leave out anharmonicity and thermal expansion.", "An instability between the calculated wavevectors could be missed, as could a weak one to a uniform strain.", "The Debye temperature is that of a Debye spectrum with the same mean frequency, and can lie far from the usual one, which rests on the sound waves.", "The dispersion's lines are in the reciprocal axes of the conventional cell, and run from Γ up to the wave that doubles the primitive cell. A point with * is interpolated, which is least sure for the lowest branches, and can make a real mode imaginary. At ζ = 0 the longitudinal modes have their shift for that direction. Only the lowest and the highest modes are listed, and … stands for the rest.", "Wavevectors q are in the reciprocal axes of the conventional cell.", "The remaining notes are on the crystal's structure and ground state.", "The gap in r²SCAN is typically 20 to 30% too narrow, by our tests."], "values": {"has_imaginary_modes": false, "highest_frequency_cm-1": 875, "optical_frequencies_at_gamma_cm-1": [42, 44, 53, 58, 59, 65, 65, 69, 72, 74, 79, 81, 82, 85, 87, 92, 98, 102, 103, 104, 106, 113, 113, 117, 118, 118, 121, 122, 126, 130, 133, 134, 140, 161, 163, 163, 164, 172, 172, 176, 176, 178, 188, 193, 199, 236, 237, 239, 241, 282, 284, 287, 292, 305, 308, 326, 327, 374, 375, 378, 382, 385, 395, 398, 399, 410, 410, 416, 420, 471, 477, 505, 507, 512, 513, 517, 551, 771, 780, 780, 783, 793, 793, 813, 814, 824, 832, 837, 853, 854, 864, 866, 875], "frequencies_at_zone_boundary_cm-1": {"q = (0, 1/2, 0)": [24, 24, 30, 30, 47, 47, 54, 54, 68, 68, 70, 70, 75, 75, 83, 83, 86, 86, 96, 96, 101, 101, 109, 109, 113, 113, 120, 120, 124, 124, 126, 126, 129, 129, 138, 138, 162, 162, 167, 167, 172, 172, 176, 176, 184, 184, 193, 193, 238, 238, 241, 241, 284, 284, 287, 287, 319, 319, 330, 330, 373, 373, 385, 385, 389, 389, 398, 398, 410, 410, 418, 418, 492, 492, 507, 507, 513, 513, 550, 550, 778, 778, 783, 783, 794, 794, 814, 814, 826, 826, 848, 848, 864, 864, 874, 874], "q = (0, 0, 1/2)": [32, 32, 34, 34, 56, 56, 60, 60, 65, 65, 71, 71, 77, 77, 80, 80, 87, 87, 94, 94, 97, 97, 103, 103, 112, 112, 120, 120, 123, 123, 127, 127, 136, 136, 143, 143, 158, 158, 165, 165, 171, 171, 176, 176, 185, 185, 199, 199, 238, 238, 239, 239, 283, 283, 290, 290, 307, 307, 327, 327, 374, 374, 381, 381, 388, 388, 399, 399, 415, 415, 421, 421, 474, 474, 508, 508, 512, 512, 532, 532, 778, 778, 786, 786, 811, 811, 817, 817, 827, 827, 855, 855, 862, 862, 875, 875], "q = (0, 1/2, 1/2)": [34, 34, 44, 44, 51, 51, 54, 54, 68, 68, 68, 68, 79, 79, 82, 82, 87, 87, 91, 91, 102, 102, 102, 102, 115, 115, 118, 118, 122, 122, 127, 127, 134, 134, 139, 139, 160, 160, 164, 164, 173, 173, 176, 176, 188, 188, 193, 193, 239, 239, 240, 240, 285, 285, 287, 287, 318, 318, 325, 325, 372, 372, 383, 383, 389, 389, 395, 395, 416, 416, 418, 418, 500, 500, 504, 504, 516, 516, 520, 520, 779, 779, 786, 786, 811, 811, 818, 818, 835, 835, 835, 835, 866, 866, 874, 874], "q = (1/2, 0, 0)": [53, 59, 61, 61, 65, 65, 70, 71, 72, 74, 75, 79, 83, 85, 86, 86, 88, 94, 94, 98, 103, 105, 106, 109, 109, 114, 117, 117, 123, 124, 126, 126, 138, 139, 140, 145, 153, 156, 168, 172, 175, 177, 179, 182, 188, 189, 190, 194, 238, 240, 242, 253, 281, 283, 287, 292, 304, 310, 317, 320, 365, 368, 381, 388, 393, 395, 396, 398, 416, 419, 430, 433, 475, 480, 496, 502, 550, 554, 561, 575, 783, 786, 787, 787, 796, 804, 810, 811, 836, 838, 840, 843, 844, 847, 848, 850], "q = (1/2, 0, 1/2)": [54, 54, 63, 63, 66, 66, 73, 73, 75, 75, 81, 81, 82, 82, 89, 89, 93, 93, 99, 99, 103, 103, 108, 108, 111, 111, 118, 118, 119, 119, 125, 125, 136, 136, 138, 138, 160, 160, 164, 164, 179, 179, 180, 180, 188, 188, 192, 192, 240, 240, 245, 245, 282, 282, 291, 291, 307, 307, 318, 318, 366, 366, 385, 385, 393, 393, 400, 400, 419, 419, 431, 431, 477, 477, 499, 499, 553, 553, 566, 566, 787, 787, 796, 796, 800, 800, 805, 805, 835, 835, 841, 841, 846, 846, 849, 849], "q = (1/2, 1/2, 0)": [56, 56, 65, 65, 67, 67, 70, 70, 74, 74, 76, 76, 79, 79, 85, 85, 88, 88, 94, 94, 106, 106, 109, 109, 113, 113, 117, 117, 122, 122, 127, 127, 139, 139, 144, 144, 158, 158, 164, 164, 173, 173, 176, 176, 191, 191, 197, 197, 240, 240, 246, 246, 283, 283, 287, 287, 312, 312, 315, 315, 373, 373, 377, 377, 394, 394, 399, 399, 417, 417, 432, 432, 486, 486, 493, 493, 552, 552, 568, 568, 784, 784, 788, 788, 800, 800, 810, 810, 837, 837, 841, 841, 846, 846, 849, 849], "q = (1/2, 1/2, 1/2)": [59, 59, 62, 62, 68, 68, 68, 68, 75, 75, 79, 79, 84, 84, 87, 87, 92, 92, 98, 98, 101, 101, 108, 108, 113, 113, 116, 116, 121, 121, 125, 125, 139, 139, 142, 142, 160, 160, 161, 161, 174, 174, 175, 175, 193, 193, 195, 195, 242, 242, 243, 243, 284, 284, 287, 287, 312, 312, 315, 315, 373, 373, 377, 377, 392, 392, 401, 401, 419, 419, 430, 430, 489, 489, 490, 490, 554, 554, 564, 564, 788, 788, 794, 794, 801, 801, 804, 804, 836, 836, 839, 839, 847, 847, 849, 849]}, "dispersion_cm-1": {"(ζ, 0, 0)": {"ζ = 0": [0, 0, 0, 42, 44, 53, 58, 59, 65, 66, 69, 72, 74, 79, 81, 82, 85, "…", 853, 854, 865, 866, 875], "ζ = 1/4": [34, 36, 51, 54, 58, 62, 67, 67, 68, 72, 73, 75, 79, 84, 86, "…", 844, 848, 855, 858, 860], "ζ = 1/2": [53, 59, 61, 61, 65, 65, 71, 71, 72, 74, 75, 79, 83, 85, 86, "…", 843, 844, 847, 847, 850]}, "(0, ζ, 0)": {"ζ = 0": [0, 0, 0, 42, 44, 53, 58, 59, 65, 65, 69, 72, 74, 79, 81, 82, 87, "…", 854, 865, 866, 872, 875], "ζ = 1/4*": [12, 15, 25, 35, 44, 49, 55, 63, 65, 68, 69, 71, 75, 77, 78, "…", 853, 864, 865, 872, 875], "ζ = 1/2": [24, 24, 30, 30, 47, 47, 54, 54, 68, 68, 70, 70, 75, 75, 83, 83, 86, 86, 96, 96, 101, 101, 109, 109, 113, 113, 120, 120, 124, 124, "…", 815, 815, 826, 826, 849, 849, 864, 864, 874, 874]}, "(0, 0, ζ)": {"ζ = 0": [0, 0, 0, 42, 44, 53, 58, 59, 65, 68, 69, 72, 74, 79, 81, 82, 85, "…", 854, 857, 865, 875, 875], "ζ = 1/4*": [16, 17, 33, 45, 46, 50, 57, 60, 62, 65, 73, 74, 77, 78, 81, "…", 856, 858, 864, 875, 875], "ζ = 1/2": [32, 32, 34, 34, 56, 56, 60, 60, 65, 65, 71, 71, 77, 77, 80, 80, 87, 87, 94, 94, 97, 97, 103, 103, 112, 112, 120, 120, 123, 123, "…", 817, 817, 827, 827, 855, 855, 862, 862, 875, 875]}}, "density_of_states": {"bin_width_cm-1": 50, "percent_of_modes": [2, 19, 16, 12, 4, 4, 4, 8, 4, 3, 4, 2, 0, 0, 0, 5, 8, 3]}, "mean_frequency_cm-1": 322, "mean_frequency_by_element_cm-1": {"Ba": 90, "Se": 244, "O": 399}, "debye_temperature_of_the_mean_frequency_K": 617, "widest_gap_cm-1": 174, "branch_groups": [{"branches": 48, "range_cm-1": [0, 202], "kinetic_energy_percent": {"O": 42, "Se": 33, "Ba": 25}}, {"branches": 4, "range_cm-1": [236, 253], "kinetic_energy_percent": {"O": 81, "Se": 18}}, {"branches": 4, "range_cm-1": [281, 293], "kinetic_energy_percent": {"O": 75, "Se": 25}}, {"branches": 4, "range_cm-1": [304, 333], "kinetic_energy_percent": {"O": 83, "Se": 17}}, {"branches": 8, "range_cm-1": [365, 401], "kinetic_energy_percent": {"O": 86, "Se": 14}}, {"branches": 4, "range_cm-1": [410, 433], "kinetic_energy_percent": {"O": 80, "Se": 20}}, {"branches": 8, "range_cm-1": [471, 597], "kinetic_energy_percent": {"O": 86, "Se": 14}}, {"branches": 16, "range_cm-1": [771, 875], "kinetic_energy_percent": {"O": 84, "Se": 16}}], "zero_point_energy_meV_per_atom": 59.9, "vibrational_free_energy_meV_per_atom": {"50 K": 59, "100 K": 56, "200 K": 41, "298 K": 18, "600 K": -90, "1000 K": -288}, "vibrational_entropy_J_per_K_mol_atoms": {"50 K": 3.3, "100 K": 9.2, "200 K": 18.9, "298 K": 26.2, "600 K": 41.3, "1000 K": 53.5}, "isochoric_heat_capacity_J_per_K_mol_atoms": {"50 K": 6.0, "100 K": 11.2, "200 K": 16.7, "298 K": 19.7, "600 K": 23.1, "1000 K": 24.2}, "isochoric_specific_heat_at_298_K_J_per_g_K": 0.419, "mean_on_site_force_constant_N_per_m": {"Ba": 78, "Se": 534, "O": 215}, "rms_displacement_along_one_axis_at_298_K_Å": {"Ba": 0.105, "Se": 0.102, "O": 0.131}, "rms_displacement_along_one_axis_at_0_K_Å": {"Ba": 0.04, "Se": 0.042, "O": 0.068}, "rms_displacement_by_axis_at_298_K_Å": {"Ba": {"a": 0.101, "b": 0.107, "c": 0.106}, "Se": {"a": 0.095, "b": 0.104, "c": 0.106}, "O": {"a": 0.128, "b": 0.137, "c": 0.13}}}, "structure": {"cell": {"a": 4.577, "b": 11.756, "c": 9.786, "beta": 92.48}, "sites": [["Ba", "4e", 0.2434, 0.1692, 0.4619], ["Se", "4e", 0.1852, 0.6053, 0.7436], ["Se", "4e", 0.2688, 0.5808, 0.355], ["O", "4e", 0.1169, 0.0358, 0.1578], ["O", "4e", 0.1554, 0.1566, 0.7584], ["O", "4e", 0.2335, 0.6913, 0.4598], ["O", "4e", 0.2404, 0.5585, 0.9043], ["O", "4e", 0.2887, 0.6388, 0.2001]], "relaxed_in": "r²SCAN", "starting_structure": "a calculated one from the Materials Project"}, "ground_state": {"method": "r²SCAN", "program": "dft", "energy_above_hull_meV_per_atom": 0, "magnetic_order": "none"}, "notes_on_the_results": {"notes": ["The optical frequencies at Γ are without the shift of the longitudinal modes, which takes none above the highest.", "The zone's boundary is listed only where a wave doubles the cell. The softest mode there has 41% of its kinetic energy on Se, 37% on Ba and 21% on O."]}, "run_times": {"this_property": ["r²SCAN single point, 313 runs: from 11 s (32 atoms, 32 k-points) to 2.9 min (128 atoms, 8 k-points) on 16 vCPUs, summing to 3.1 h.", "r²SCAN DFPT permittivity and Born charges with their ground state (32 atoms, 20 k-points, further k-points of its own for the field's response): 39 s on 16 vCPUs (AMD EPYC).", "phonopy, phonon spectrum and thermal properties from given force constants (32 atoms): 23 s on 4 vCPUs (Intel Xeon).", "phonopy, phonon density of states from given force constants (32 atoms): 4 s on 4 vCPUs (Intel Xeon).", "phonopy, phonon dispersion from given force constants (32 atoms): 3 s on 4 vCPUs (Intel Xeon).", "Together these used 50 vCPU-hours."]}}